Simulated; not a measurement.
{"formula": "Sr4RuO6", "space_group": "R-3c", "property": "surface energy and band edges", "of": {"face": "(0 1 -1 2)", "terminations": ["O, with 2 Sr at 1.33 Å beneath it as cut", "O, with Sr at 1.05 Å beneath it as cut"]}, "method": {"name": "r²SCAN on a slab, with HSE06 for the band edges that are marked so", "program": "dft", "known_error": "Magnets with a gap are untested, and on ten faces of other crystals ionisation energies were on average 0.8 eV too low in r²SCAN and 0.4 eV off in HSE06, and up to 1.7 and 1.1 too low."}, "notes": ["Those differ slightly, which adds to the error of any difference between the runs, and can by itself fail a check.", "The slab was started in the crystal's magnetic order, and no other was tried at the face.", "The moments are sizes, for each element's outermost atoms, however deep those lie. Each is within a sphere whose radius is about 0.4 of its atom's shortest bond, so a change in that bond at the face changes the value by that alone.", "The cut isn't flat, but goes round some atoms.", "The cut breaks 23.8 Sr–O (2.45 to 2.81 Å) and 3.0 Ru–O (2.04 Å) bonds per nm², for the two new faces together.", "The slab's two sides differ, so its energy and stress are their means, and any pair of numbers is in the order of the terminations.", "The slab's atoms weren't shaken in DFT, so any distortion that orders the orbitals at the face may have been missed. In our tests with a U on six faces whose ions have a choice of orbitals, shaking lowered two surface energies, by 12 and 23%.", "The slab is bare and stoichiometric. A learned potential (PET-OMat) chose its cut and starting positions, from which r²SCAN relaxed it, with its middle held. A reconstruction may have been missed.", "The remaining notes are on the crystal's structure and ground state.", "r²SCAN can choose the wrong magnetic order, or give one to a crystal that really has none."], "caution": "Some of these results are doubtful; see the notes after them.", "values": {"mean_surface_energy_J_per_m2": 1.18, "ionisation_energy_eV": [2.98, 3.89], "electron_affinity_eV": [2.45, 3.36], "ionisation_energy_hse06_eV": [3.93, 4.86], "electron_affinity_hse06_eV": [1.99, 2.92], "mean_tensile_surface_stress_averaged_over_directions_N_per_m": 1.0, "outer_atoms_move_out_from_slab_middle_A": [{"O": -0.6}, {"O": -0.17}], "moment_within_spheres_of_topmost_atoms_μB": [{"Ru": 1.09}, {"Ru": 1.0}], "their_moment_within_spheres_in_the_crystal_μB": [{"Ru": 1.17}, {"Ru": 1.17}]}, "structure": {"cell": {"a": 9.791, "c": 11.758}, "sites": [["Sr", "6a", 0, 0, 0.25], ["Sr", "18e", 0.3639, 0, 0.25], ["Ru", "6b", 0, 0, 0], ["O", "36f", 0.0275, 0.1842, 0.4018]], "relaxed_in": "r²SCAN", "starting_structure": "a calculated one from the Alexandria database", "slab": {"atoms": 110, "thickness_A": 24.2, "surface_cell": {"a": 6.88, "b": 9.79, "gamma": 90.0}}}, "ground_state": {"method": "r²SCAN", "program": "dft", "energy_above_hull_meV_per_atom": 0, "magnetic_order": "antiferromagnetic"}, "notes_on_the_results": {"notes": ["Another cut of this face, which the learned potential puts about as low or lower, wasn't calculated to the end or failed a check.", "The remaining notes are on the crystal's structure and ground state.", "Without a U, the gap in r²SCAN of a compound with moments on an open d shell can be several times too narrow.", "The ground state leaves out spin–orbit coupling, which is strong on Ru, and can change or remove the moments, and with them the order and any gap."]}, "run_times": {"this_property": ["The learned potential PET-OMat, first guess at the structure, which DFT may not use (22 atoms): 10 s on 4 vCPUs (AMD EPYC).", "The learned potential PET-OMat, screening and relaxations of candidate slabs, 4 runs: from 61 s (at most 96 atoms, 1 face) to 3.4 min (at most 96 atoms, 10 faces) on 16 vCPUs, summing to 8.1 min.", "r²SCAN relaxation in a fixed cell, 9 runs (spin-polarised, cell with vacuum): from 1.7 min (66 atoms, 12 k-points, 5 steps) to 9.6 min (110 atoms, 12 k-points, 7 steps) on 16 vCPUs (AMD EPYC), summing to 41 min.", "r²SCAN single point, 15 runs (spin-polarised): from 13 s (22 atoms, 5×5×5 k-mesh) to 8.3 min (110 atoms, 15 k-points, cell with vacuum) on 16 vCPUs (AMD EPYC), summing to 39 min.", "r²SCAN single point with band energies, 4 runs (spin-polarised): from 9 s (22 atoms, 54 k-points, bands at 1 k-point) to 11 min (110 atoms, 15 k-points, bands at 17 k-points, cell with vacuum) on 16 vCPUs (AMD EPYC), summing to 21 min.", "r²SCAN single point with band energies (22 atoms, 3×3×3 k-mesh, bands at 1 k-point, spin-polarised): 13 s on 4 vCPUs (AMD EPYC).", "HSE06 single point (22 atoms, 3×3×3 k-mesh, spin-polarised): 35 s on 16 vCPUs (AMD EPYC).", "HSE06 single point, unfinished (66 atoms, 6 k-points, spin-polarised, cell with vacuum): 5.2 h on 16 vCPUs (AMD EPYC).", "HSE06 single point (44 atoms, 9 k-points, spin-polarised, cell with vacuum): 44 min on 16 vCPUs (AMD EPYC).", "HSE06 single point, 2 runs (66 atoms, spin-polarised, cell with vacuum): 69 min (6 k-points) and 3.1 h (9 k-points) on 32 vCPUs (AMD EPYC).", "r²SCAN single point, 2 runs (spin-polarised, cell with vacuum): 7.3 min (66 atoms, 9 k-points) and 45 min (110 atoms, 15 k-points) on 16 vCPUs (AMD EPYC).", "r²SCAN single point, 2 runs (48 k-points, spin-polarised, cell with vacuum): 75 min (110 atoms) and 80 min (66 atoms) on 32 vCPUs.", "r²SCAN single point, with its SCF unconverged (110 atoms, 48 k-points, spin-polarised, cell with vacuum): 4.1 h on 32 vCPUs (AMD EPYC).", "r²SCAN single point, with its SCF unconverged (66 atoms, 48 k-points, spin-polarised, cell with vacuum): 86 min on 16 vCPUs (AMD EPYC).", "r²SCAN single point, out of memory (110 atoms, 48 k-points, spin-polarised, cell with vacuum): 2 s on 32 vCPUs (AMD EPYC).", "r²SCAN single point, unfinished (110 atoms, 48 k-points, spin-polarised, cell with vacuum): 5.0 h on 32 vCPUs (AMD EPYC).", "r²SCAN single point with band energies (110 atoms, 48 k-points, bands at 17 k-points, spin-polarised, cell with vacuum): 88 min on 32 vCPUs (AMD EPYC).", "Together these used 721 vCPU-hours.", "These runs were for 5 cuts of its faces together."]}}